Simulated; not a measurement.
{"formula": "Ta4MoOSe9", "space_group": "R3m", "property": "magnetic ground state among collinear orders", "method": {"name": "r²SCAN+rVV10", "program": "dft", "known_error": "On metals with no moment on V to Ni or in an f shell in our tests, it told rightly whether a magnet has a net moment or is an antiferromagnet in 4 of 7, gave moments to 7 of 18 that have no magnetic order, and made weak magnets' moments several times too large. Its competing phases and elements may have used any of our builds. Put on one zero, their energies agreed within 0.13 meV per atom in nine of ten, but about one magnetic run in fifty ended in another state."}, "notes": ["The moments are spins alone, and a site's is that within a sphere whose radius is about 0.4 of its atom's shortest bond.", "A label such as Ta1 counts that element's sites, in the structure's order.", "The values with spin–orbit coupling rest on a further run, with no atom moved and the spins started along c. All the others leave it out.", "The polarisation is averaged over about 0.1 eV.", "The magnetic orders were compared without spin–orbit coupling, which is strong on Ta, and can change which is lowest.", "r²SCAN+rVV10 can give a metal moments that are too large, or that the real one lacks, and can choose the wrong order."], "caution": "Some of these results are doubtful; see the notes after them.", "structure": {"cell": {"a": 3.366, "c": 95.038}, "sites": [["Ta", "3a", 0, 0, 0], ["Ta", "3a", 0, 0, 0.1951], ["Ta", "3a", 0, 0, 0.3907], ["Ta", "3a", 0, 0, 0.7928], ["Mo", "3a", 0, 0, 0.5965], ["O", "3a", 0, 0, 0.3433], ["Se", "3a", 0, 0, 0.1083], ["Se", "3a", 0, 0, 0.144], ["Se", "3a", 0, 0, 0.3147], ["Se", "3a", 0, 0, 0.5106], ["Se", "3a", 0, 0, 0.5462], ["Se", "3a", 0, 0, 0.7061], ["Se", "3a", 0, 0, 0.7418], ["Se", "3a", 0, 0, 0.9126], ["Se", "3a", 0, 0, 0.947]], "relaxed_in": "r²SCAN+rVV10", "starting_structure": "a calculated one, made by putting other elements into a structure from the Materials Project or the Crystallography Open Database and relaxing it with the learned potential PET-OMat"}, "values": {"magnetic_order": "ferrimagnetic", "kind_of_order_is_decided_in_this_method": false, "net_moment_μB_per_formula_unit": 1.41, "magnetisation_T": 0.053, "site_moments_μB": {"Ta1": -0.27, "Ta2": 0.34, "Ta3": 0.35, "Ta4": 0.36, "O": -0.1}, "spin_polarisation_at_fermi_level_percent": 15, "with_spin_orbit": {"sizes_of_spin_moments_μB": {"Ta": 0.26}, "net_spin_moment_μB_per_formula_unit": 1.09}, "without_it_on_the_same_k_points": {"sizes_of_spin_moments_μB": {"Ta": 0.32}, "net_spin_moment_μB_per_formula_unit": 1.37}, "list_of_orders": [{"order": "spins opposed in all of the Ta1–Ta3 pairs at 5.80 Å, none of the Ta2–Ta4 pairs at 6.84 Å and none of the Ta1–Ta2 pairs at 13.29 Å", "energy_meV_per_magnetic_atom": -0.4}, {"order": "the ground state's order (spins opposed in all of the Ta1–Ta3 pairs at 5.80 Å, none of the Ta2–Ta4 pairs at 6.84 Å and all of the Ta1–Ta2 pairs at 13.29 Å)", "energy_meV_per_magnetic_atom": -0.4}, {"order": "parallel spins", "energy_meV_per_magnetic_atom": 0}]}, "ground_state": {"method": "r²SCAN+rVV10", "program": "dft", "energy_above_hull_meV_per_atom": 105}, "notes_on_the_results": {"notes": ["By their coarse meshes of k-points, the list's energies can be several meV off.", "The magnetic order is undecided, since the lowest states are too close to rank with confidence. One of them has opposed spins and no net moment, and the values are for another. Spins are parallel out to 3.37 Å, and opposed in all of the Ta1–Ta3 pairs at 5.79 Å and in none of the Ta1–Ta1 pairs at 5.83 Å.", "This is the lowest state found from 39 collinear starts. The list's distances and energies, per Ta, are from rougher runs with fewer k-points, on the structure relaxed from parallel spins. With the two compared states relaxed and with the full k-points, this state lies 0.1 meV per Ta below parallel spins. The list leaves out further states, from 0.0 up.", "The Ta ions lie on a symmetry axis and, by a rough count from the net moment, may have their d level partly filled, and no run started from a Jahn–Teller distortion that alternates from ion to ion. So r²SCAN+rVV10 could have missed a gap that needs such a distortion, or an order of the orbitals or charges."]}}